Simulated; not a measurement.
{"formula": "LiTlMgF6", "space_group": "P4_2nm", "property": "band gap", "method": {"name": "HSE06, without phonons or spin–orbit coupling, but for the values that name the coupling", "program": "dft"}, "notes": ["The change that spin–orbit coupling makes to the gap is from HSE06 made self-consistent with it."], "structure": {"cell": {"a": 4.806, "c": 9.547}, "sites": [["Li", "2a", 0, 0, 0], ["Tl", "2a", 0, 0, 0.3331], ["Mg", "2a", 0, 0, 0.6675], ["F", "4c", 0.1827, 0.1827, 0.8296], ["F", "4c", 0.1985, 0.1985, 0.5126], ["F", "4c", 0.207, 0.207, 0.16]], "relaxed_in": "r²SCAN", "starting_structure": "a calculated one from the Alexandria database"}, "values": {"band_gap_eV": 5.42, "gap_type": "indirect", "valence_top_at": "R", "conduction_bottom_at": "Γ", "least_direct_gap_eV": 5.59, "least_direct_gap_at": "Γ", "band_gap_with_spin_orbit_eV": 5.39, "least_direct_gap_with_spin_orbit_eV": 5.57}, "ground_state": {"method": "r²SCAN", "program": "dft", "energy_above_hull_meV_per_atom": 31, "band_gap_eV": 4.09, "band_gap_with_spin_orbit_eV": 4.06, "magnetic_order": "none"}, "notes_on_the_results": {"on_the_method": {"known_error": "In our tests on ten ionic halides to which it gave 4 to 6 eV, HSE06 was 1.1 to 2.6 eV narrower than the measured band gap."}}, "run_times": {"this_property": ["HSE06 single point (18 atoms, 32 k-points): 9 s on 16 vCPUs (AMD EPYC).", "HSE06 single point with band energies (18 atoms, 18 k-points, bands at 1 k-point): 12 s on 16 vCPUs (Intel Xeon).", "HSE06+SOC single point with band energies (18 atoms, 18 k-points, bands at 1 k-point): 50 s on 16 vCPUs (Intel Xeon).", "Together these used 19 vCPU-minutes."]}}